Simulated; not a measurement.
{"formula": "BiSeI", "space_group": "Pnma", "property": "relaxed structure and ground state", "method": {"name": "PBEsol", "program": "dft", "in_general": "The crystal is relaxed with density functional theory in a plane-wave PAW code, using PBEsol, a GGA functional, with spin. DFT starts from a learned potential's guess (PET-MAD or PET-OMat) where that lies near the starting structure, and from the starting structure too where the guess goes far. A few collinear magnetic orders are tried wherever a moment survives, and the relaxation keeps the starting symmetry unless such an order lowers it. All this is at 0 K, for perfectly ordered crystals, without zero-point energy, spin–orbit coupling, a Hubbard U or long-range dispersion forces.", "caveats": ["Spin–orbit coupling, which is left out, may narrow or close this gap. In our tests on 266 insulators with bismuth, pooled over methods from PBE and r²SCAN to hybrids and G₀W₀, it took 0.45 eV off the gap in the median, and up to 1.7."]}, "values": {"volume_Å3_per_atom": 32.01, "density_g_per_cm3": 7.17, "formation_energy_eV_per_atom": -0.417, "band_gap_eV": 1.42, "least_direct_gap_eV": 1.44, "magnetic_order": "none"}, "structure": {"cell": {"a": 8.633, "b": 4.181, "c": 10.643}, "sites": [["Bi", "4c", 0.1291, 0.25, 0.1287], ["Se", "4c", 0.3275, 0.25, 0.4505], ["I", "4c", 0.0207, 0.25, 0.675]], "relaxed_in": "PBEsol", "starting_structure": "a measured one from the Crystallography Open Database", "before_relaxation": {"space_group": "Pnma", "cell": {"a": 8.697, "b": 4.221, "c": 10.574}, "sites": [["Bi", "4c", 0.1285, 0.25, 0.1275], ["Se", "4c", 0.3306, 0.25, 0.4485], ["I", "4c", 0.0149, 0.25, 0.6718]]}}, "measured": ["Measured at an unlisted temperature: a = 8.697 Å, b = 4.221 Å and c = 10.574 Å (Braun and DiSalvo, Acta Crystallographica C, 2000; COD 2010577). The relaxed volume is 1.0% smaller. In the measured cell, the relaxed fractional coordinates put every atom within 0.07 Å of its measured place."], "notes_on_the_results": {"notes": ["Relaxed BiSeI: space group Pnma, 12 atoms in the primitive cell, 32.01 Å³ per atom, 7.17 g/cm³", "Neighbours: Bi has 3 Se (1 at 2.74 and 2 at 2.85 Å) and 4 I (2 at 3.23 and 2 at 3.71 Å). Se has 3 Bi (1 at 2.74 and 2 at 2.85 Å). I has 4 Bi (2 at 3.23 and 2 at 3.71 Å, the nearest two 81° apart).", "The strongest bonds, judged by their lengths, form chains, and the shortest contact between those is Se–I at 3.57 Å.", "Formation energy: −0.417 eV per atom, from rhombohedral Bi (space group R-3m), trigonal Se (space group P3_121) and solid I₂ (space group Cmce).", "Magnetism: no moments survive from a start with parallel spins.", "Band gap (PBEsol): 1.42 eV, indirect, from a point near k = (0, 0, 0.43) to a point near k = (0.3, 0, 0.37). At their nearest, the two edges' k-points lie 0.22 Å⁻¹ apart. The least direct gap is 1.44 eV, at a point near k = (0.28, 0, 0.35). Spin–orbit coupling, which is left out, may narrow or close this gap. In our tests on 266 insulators with bismuth, pooled over methods from PBE and r²SCAN to hybrids and G₀W₀, it took 0.45 eV off the gap in the median, and up to 1.7. Here k is in the reciprocal axes of the conventional cell."]}, "run_times": {"this_calculation": ["PBEsol single point (12 atoms, 30 k-points, spin-polarised): 26 s on 4 vCPUs (AMD EPYC).", "PBEsol relaxation (12 atoms, 30 k-points, 10 steps): 28 s on 4 vCPUs (AMD EPYC).", "PBEsol relaxation (12 atoms, 108 k-points, 2 steps): 8 s on 16 vCPUs (AMD EPYC).", "PBEsol single point with band energies, 4 runs (12 atoms, 36 k-points): from 12 s (bands at 36 k-points) to 52 s (bands at 68 k-points) on 4 vCPUs (AMD EPYC), summing to 90 s.", "Together these used 12 vCPU-minutes."]}}